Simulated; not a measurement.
{"formula": "Mg2Pd2Zn", "space_group": "Immm", "property": "relaxed structure and formation energy", "method": {"name": "r²SCAN", "program": "dft", "known_error": "On alloys and other crystals with few anions or none in our tests, it missed measured formation enthalpies by 0.05 eV per atom and volumes by 1.5% on average. Its competing phases and elements may have used any of our builds. Put on one zero, their energies agreed within 0.13 meV per atom in nine of ten, but about one magnetic run in fifty ended in another state."}, "notes": ["A learned potential took the relaxation's first steps, and DFT finished it. No distortion of lower symmetry was looked for, except any that an order of spins or orbitals brings, so the crystal may be unstable against one.", "The hull is built from a list of measured and predicted phases of these elements, in the same method. Most of those were relaxed by a learned potential and then loosely by DFT, which in a few left the potential's cell as it was.", "In our tests the cohesive energies of 22 transition metals missed by 0.4 eV per atom on average, and a compound carries its elements' errors in proportion.", "The states at the Fermi level are averaged over about 0.1 eV.", "The formation energy is relative to hcp Mg, fcc Pd (ferromagnetic in r²SCAN, unlike the real metal; the moments lower that metal by about 10 meV per Pd atom) and hcp Zn.", "Our list of phases has no other structure of this formula, so none was compared."], "structure": {"cell": {"a": 4.019, "b": 5.627, "c": 7.549}, "sites": [["Mg", "4i", 0, 0, 0.3031], ["Pd", "4g", 0, 0.2629, 0], ["Zn", "2b", 0, 0.5, 0.5]], "relaxed_in": "r²SCAN", "before_relaxation": {"source": "a calculated one from the Alexandria database", "space_group": "Immm", "cell": {"a": 4.096, "b": 5.673, "c": 7.54}, "sites": [["Mg", "4i", 0, 0, 0.304], ["Pd", "4g", 0, 0.2635, 0], ["Zn", "2b", 0, 0.5, 0.5]]}}, "values": {"formation_energy_eV_per_atom": -0.554, "energy_above_hull_meV_per_atom": 61, "cohesive_energy_eV_per_atom": 3.17, "band_gap_eV": 0.0, "states_at_fermi_level_per_eV_per_atom": 0.3, "unenhanced_sommerfeld_coefficient_mJ_per_K2_per_mol_of_atoms": 0.72, "density_g_per_cm3": 6.36, "volume_Å3_per_atom": 17.07, "magnetic_order": "none", "dimensions_of_bonding": 3, "is_polar": false, "nearest_neighbours_Å": {"Pd–Zn": 2.5, "Mg–Pd": 2.72}, "neighbours": {"Mg": "6 Pd (2 at 2.72 and 4 at 2.83 Å), 1 Mg at 2.97 Å and 4 Zn (2 at 3.05 and 2 at 3.18 Å)", "Pd": "2 Zn at 2.50 Å, 2 Pd at 2.67 and 2.96 Å and 6 Mg (2 at 2.72 and 4 at 2.83 Å)", "Zn": "4 Pd at 2.50 Å and 8 Mg (4 at 3.05 and 4 at 3.18 Å)"}, "lowest_mixture_of_other_formulas": [{"formula": "MgPd", "space_group": "Pm-3m", "share_of_atoms": 0.5, "formation_energy_eV_per_atom": -0.717, "structure_is_from": "the Materials Project"}, {"formula": "Mg2PdZn3", "space_group": "R-3m", "share_of_atoms": 0.3, "formation_energy_eV_per_atom": -0.409, "structure_is_from": "Alexandria"}, {"formula": "MgPd2Zn", "space_group": "P4/mmm", "share_of_atoms": 0.2, "formation_energy_eV_per_atom": -0.67, "structure_is_from": "OQMD"}], "energy_above_that_mixture_meV_per_atom": 61}, "notes_on_the_results": {"notes": ["No lower state came from starting with parallel spins."]}, "run_times": {"relaxation_and_ground_state": ["The learned potential PET-MAD, first guess at the structure, which DFT may not use (5 atoms): 16 s on 4 vCPUs (AMD EPYC).", "r²SCAN single point, 5 runs (5 atoms): from 7 s (96 k-points, spin-polarised) to 13 s (1,152 k-points) on 4 vCPUs (AMD EPYC), summing to 50 s.", "r²SCAN relaxation (5 atoms, 576 k-points, 5 steps): 13 s on 4 vCPUs (AMD EPYC).", "r²SCAN relaxation (5 atoms, 1,152 k-points, 5 steps): 11 s on 16 vCPUs (AMD EPYC).", "r²SCAN single point with band energies (5 atoms, 576 k-points, bands at 424 k-points): 17 s on 4 vCPUs (AMD EPYC).", "Together these used 9.3 vCPU-minutes."]}}